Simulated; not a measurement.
{"formula": "LiRuO2", "space_group": "Pnnm", "property": "magnetic ground state among collinear orders", "method": {"name": "r²SCAN", "program": "dft", "known_error": "On oxides and halides that come out as metals without a U in our tests, it told rightly whether a magnet has a net moment or is an antiferromagnet in 25 of 44, and gave moments to 32 of 38 that have no magnetic order. Its competing phases and elements may have used one too. Put on one zero, their energies agreed within 0.13 meV per atom in nine of ten, but about one magnetic run in fifty ended in another state."}, "notes": ["The moments are spins alone, and a site's is that within a sphere whose radius is about 0.4 of its atom's shortest bond.", "Without a U, r²SCAN can turn an insulating oxide or halide with moments into a metal.", "r²SCAN can give a metal moments that are too large, or that the real one lacks, and can choose the wrong order."], "caution": "Some of these results are doubtful; see the notes after them.", "values": {"magnetic_order": "ferromagnetic", "kind_of_order_is_decided_in_this_method": false, "net_moment_μB_per_formula_unit": 0.17, "magnetisation_T": 0.057, "site_moments_μB": {"Ru": 0.1}, "spin_polarisation_at_fermi_level_percent": -5, "list_of_orders": [{"order": "parallel spins", "energy_meV_per_magnetic_atom": 0}, {"order": "no moments", "energy_meV_per_magnetic_atom": 2.4}]}, "structure": {"cell": {"a": 4.978, "b": 5.083, "c": 2.743}, "sites": [["Li", "2a", 0, 0, 0], ["Ru", "2c", 0, 0.5, 0], ["O", "4g", 0.3297, 0.2516, 0]], "relaxed_in": "r²SCAN", "starting_structure": "a calculated one from the Materials Project"}, "ground_state": {"method": "r²SCAN", "program": "dft", "energy_above_hull_meV_per_atom": 93}, "notes_on_the_results": {"notes": ["By their coarse meshes of k-points, the list's energies can be several meV off.", "The polarisation is averaged over about 0.1 eV, and is negative since it favours the minority spin.", "The magnetic order is undecided, since the lowest states are too close to rank with confidence. The values are for one of them.", "No state is clearly lower than this one, of those found from ten collinear starts. The list's distances and energies, per Ru, are from rougher runs with fewer k-points, on the structure relaxed from parallel spins. With the two compared states relaxed and with the full k-points, the best other state lies 0.9 meV per Ru higher. One rougher run, whose opposed spins are slight within the atomic spheres, ended 0.3 meV per Ru above parallel spins, and isn't counted among the other states."]}}